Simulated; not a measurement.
{"formula": "ScAu", "space_group": "Pm-3m", "property": "relaxed structure and ground state", "method": {"name": "PBE", "program": "VASP 6.6.1", "in_general": "The crystal is relaxed with density functional theory in VASP, a plane-wave PAW code, using PBE, a GGA functional, with spin. DFT starts from a learned potential's guess (PET-MAD or PET-OMat) where that lies near the starting structure, and from the starting structure too where the guess goes far. A few collinear magnetic orders are tried wherever a moment survives, and the relaxation keeps the starting symmetry unless such an order lowers it. All this is at 0 K, for perfectly ordered crystals, without zero-point energy, spin–orbit coupling, a Hubbard U or long-range dispersion forces. VASP gives the energies, forces and stresses, and our own optimiser moves the atoms and the cell, with the stress corrected for the finite cutoff."}, "values": {"volume_Å3_per_atom": 19.75, "density_g_per_cm3": 10.17, "formation_energy_eV_per_atom": -0.815, "band_gap_eV": 0.0, "magnetic_order": "none"}, "structure": {"cell": {"a": 3.405}, "sites": [["Sc", "1a", 0, 0, 0], ["Au", "1b", 0.5, 0.5, 0.5]], "relaxed_in": "PBE", "starting_structure": "a measured one from the Crystallography Open Database", "before_relaxation": {"space_group": "Pm-3m", "cell": {"a": 3.37}, "sites": [["Sc", "1a", 0, 0, 0], ["Au", "1b", 0.5, 0.5, 0.5]]}}, "measured": ["Measured at an unlisted temperature: a = 3.370 Å (Transactions of the Metallurgical Society of AIME 224, 1082, 1962; COD 1510291). The relaxed volume is 3.1% larger."], "notes_on_the_results": {"notes": ["Relaxed ScAu: space group Pm-3m, 2 atoms in the primitive cell, 19.75 Å³ per atom, 10.17 g/cm³", "Neighbours: Sc has 8 Au at 2.95 Å and 6 Sc at 3.41 Å. Au has 8 Sc at 2.95 Å and 6 Au at 3.41 Å.", "Formation energy: −0.815 eV per atom, from hcp Sc (space group P6_3/mmc) and fcc Au (space group Fm-3m).", "Magnetism: no moments. No lower state came from starting with parallel or opposed spins.", "Band gap (PBE): none, so it is a metal. The density of states at the Fermi level, averaged over about 0.1 eV, is 0.74 per eV per atom."]}, "run_times": {"this_calculation": ["VASP, PBE single point, 7 runs (light settings): from 8 s (2 atoms, 1,024 k-points) to 37 s (4 atoms, 8×8×8 k-mesh, spin-polarised) on 16 vCPUs, summing to 2.2 min.", "The learned potential PET-OMat, finite-difference Hessian to precondition DFT's relaxation, 2 runs (2 atoms): 9 to 11 s each on 4 vCPUs (AMD EPYC).", "VASP, PBE relaxation, 2 runs (2 atoms): 13 s (1,372 k-points, 2 steps) and 19 s (2,916 k-points, 1 step) on 16 vCPUs.", "VASP, PBE single point with band energies (2 atoms, 1,024 k-points, bands at 118 k-points): 16 s on 16 vCPUs (AMD EPYC).", "Together these used 50 vCPU-minutes."]}}